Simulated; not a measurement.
{"formula": "Ag5SbSe5", "space_group": "C2/m", "property": "plasma frequency and Fermi velocity", "method": {"name": "r²SCAN", "program": "The DFT code and BoltzTraP2 26.3.1", "known_error": "In our tests on 28 metals, its plasma frequencies missed the measured ones by 13% in the median and were mostly too high, most of all in the magnets Fe and FeSn, at 1.7 and 2.6 times the measured."}, "notes": ["BoltzTraP2 interpolated the bands from 4730 irreducible k-points. The sums over the Fermi surface are at 300 K, without spin–orbit coupling. The plasma frequency is Drude's, unscreened. All electrons are taken to have one mean free path λ, which isn't calculated. Correlations that make electrons heavier are left out."], "structure": {"cell": {"a": 12.441, "b": 5.449, "c": 7.794, "beta": 107.81}, "sites": [["Ag", "2a", 0, 0, 0], ["Ag", "4i", 0.335, 0, 0.6751], ["Ag", "4i", 0.3459, 0, 0.1581], ["Sb", "2c", 0, 0, 0.5], ["Se", "2d", 0, 0.5, 0.5], ["Se", "4i", 0.1555, 0, 0.3084], ["Se", "4i", 0.1705, 0, 0.8376]], "relaxed_in": "r²SCAN", "starting_structure": "a calculated one from the Alexandria database"}, "values": {"plasma_frequency_eV": 3.14, "rms_fermi_velocity_1e5_m_per_s": 4.77, "resistivity_times_mean_free_path_1e-16_ohm_m2": 25.1, "lowest_plasma_frequency_eV": 2.31, "highest_plasma_frequency_eV": 3.93, "resistivity_times_mean_free_path_along_best_axis_1e-16_ohm_m2": 16.3, "resistivity_times_mean_free_path_along_worst_axis_1e-16_ohm_m2": 42.4}, "ground_state": {"method": "r²SCAN", "program": "dft", "energy_above_hull_meV_per_atom": 59, "magnetic_order": "none"}, "notes_on_the_results": {"notes": ["The plasma frequency is 3.93 eV along b, 2.96 at 10° from [10−1] and 2.31 at 17° from [101], with a root mean square of 3.14. On their own k-mesh, these sums have 0.38 states per eV and atom at the Fermi level.", "The resistivity times λ is 16.3 × 10⁻¹⁶ Ω m² along b, 28.7 at 16° from [10−1] and 42.4 at 11° from [101], with a harmonic mean of 25.1."]}, "run_times": {"this_property": ["r²SCAN single point with band energies, 14 runs (11 atoms, 200 k-points): from 18 s (bands at 86 k-points) to 46 s (bands at 946 k-points) on 16 vCPUs, summing to 8.4 min.", "BoltzTraP2, band interpolation and Boltzmann transport, 4 runs (11 atoms, 4 bands): from 4 s (86 irreducible k-points) to 17 s (1,690 irreducible k-points) on 4 vCPUs (AMD EPYC), summing to 29 s.", "BoltzTraP2, band interpolation and Boltzmann transport (11 atoms, 4 bands, 4,730 irreducible k-points): 49 s on 32 vCPUs (AMD EPYC).", "Together these used 2.7 vCPU-hours."]}}